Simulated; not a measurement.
{"conductor": "TiSi2 (C54)", "space_group": "Fddd", "boundary": "(113) twin boundary", "disorientation_deg": 69, "guest": "P in place of Ti", "series": ["The resistance that guests add to the (113) twin boundary of TiSi2 (C54)", "The resistance that P adds to conductors' grain boundaries"], "method": "Landauer transmission at zero bias between two semi-infinite perfect crystals, from plane-wave PAW DFT in our DFT code, in r²SCAN, PBEsol and LAK (the meta-GGA of Lebeda, Aschebrock and Kümmel), all on one structure. The junction's potential comes from a slab of 128 atoms, with about 15 Å or more of each crystal, k-points that span 38 Å or more, a Gaussian smearing of 0.1 eV and no search for lower electronic states. Each crystal's potential comes from a bulk run of its own. The plane waves fade out smoothly around 360 eV in r²SCAN, 330 eV in PBEsol and 570 eV in LAK. The conductance per area, G, is averaged over the electrons' energies at 300 K, with the atoms at rest, and is summed over 746 inequivalent k-points in r²SCAN, which the program refined. With G₁ and G₂ the perfect crystals' ballistic conductances, the specific resistance is 1/G − (1/G₁ + 1/G₂)/2, a formula that takes the arriving electrons' directions to be randomised. 1 fΩ m² is 10⁻¹⁵ Ω m². Those sizes and methods are of the cell with 2.79 guests per nm². The clean boundary has the same cutoffs, in its own repeat.", "structure_found_by": "The clean boundary is flat, ordered and at 0 K. 7,218 trials on interatomic potentials, ranked by the learned potential PET-MAD, proposed its forms, at the crystal's own composition. r²SCAN relaxed the best in a periodic bicrystal, whose boundaries are about 14 Å apart, and this is the lowest that ended soundly, or the simplest that ties with it. It was then set between two perfect crystals at r²SCAN's lattice, which were held at the offset of that bicrystal's grains, and r²SCAN relaxed the 20 Å between them again, in a slab with about 7 Å or more of each. At 1.4 guests per nm², a learned potential proposed the guest's sites, r²SCAN relaxed 7 of them, and the lowest sound one was taken. Each denser cell starts from that site in a smaller repeat, with no new search, so it needn't be the lowest form at its coverage, and whether it would form wasn't calculated. Every cell was relaxed as a bicrystal with guests at one of its two boundaries, whose grains could part and slide, and then between perfect crystals as the clean one was. The guests are an ordered array, and not a random one. The dilute guest had no moment over 0.1 μB, so no cell has spin.", "tests": "On 15 ordered grain boundaries in 11 conductors, 25 Å of each crystal in the slab changed the resistance by at most 0.5%. Relaxing a region about 10 Å thicker around each of those boundaries changed its resistance by at most 2%. As a second code, SIESTA with TBtrans repeated 200 of our smaller ordered boundaries in PBEsol, on the same structures and by the same formula. Of those, 95 had a guest, and 183 were drawn at random. It gave no result on 2 more. Our DFT code's whole resistance differed from SIESTA's by a median 1.3%, and by at most 20%. In seven null tests, in which the guest was the host's own atom in a shaken supercell, the resistance came within 1.5% of the clean boundary's, and our margin for a real change is twice that. Without the refined run, what the guests add in the main method moved by a median 0.2% of the clean boundary's resistance, and by at most 3%, in 51 cells of 19 cases. A null test at copper's coherent twin was then 3.6% off, so without that run the margin is 7% at a boundary that reflects under a tenth.", "lab_check": "We found no usable measurement of what a known amount of an impurity adds to a boundary's resistance. On elemental metals' clean boundaries this method missed its lab check, as in earlier studies, since real polycrystals resisted up to several times as much.", "the_dilute_site": {"about": "In r²SCAN, PBEsol and RPBE, on r²SCAN's structures, scaled to each method's lattice, at a fixed length and at 0 K. A negative energy favours the boundary over the guest's lowest such site in the bulk. In 20 tests, twice the area moved such an energy by about 0.04 eV on average (3 to 6% of the mean size), and by 0.2 eV at most. The lab check above isn't of these energies.", "sort": "in place of Ti", "distance_from_the_boundary's_plane_A": 0.17}, "by_coverage": [{"guests_per_nm2": 1.4, "guests'_spacing_along_their_rows_and_between_those_A": [8.3, 8.6], "doubts": ["Some of these results are doubtful; see the notes after them."], "results": {"r²SCAN": {"specific_resistance_fOhm_m2": 2.18, "conductance_per_fOhm_m2": 0.2601, "perfect_crystal's_ballistic_conductance_per_fOhm_m2": 0.601, "percent_of_channels_reflected": 56.7, "program's_estimate_of_the_k_sum's_error_in_the_conductance_percent": 0.7}, "PBEsol": {"specific_resistance_fOhm_m2": 2.17, "conductance_per_fOhm_m2": 0.2605, "perfect_crystal's_ballistic_conductance_per_fOhm_m2": 0.6, "percent_of_channels_reflected": 56.6, "program's_estimate_of_the_k_sum's_error_in_the_conductance_percent": 0.7}, "LAK": {"specific_resistance_fOhm_m2": 2.16, "conductance_per_fOhm_m2": 0.2622, "perfect_crystal's_ballistic_conductance_per_fOhm_m2": 0.604, "percent_of_channels_reflected": 56.6, "program's_estimate_of_the_k_sum's_error_in_the_conductance_percent": 0.7}}, "clean_boundary's_specific_resistance_fOhm_m2": {"r²SCAN": 1.67, "PBEsol": 1.66, "LAK": 1.66}, "added_resistance_fOhm_m2": {"r²SCAN": 0.51, "PBEsol": 0.52, "LAK": 0.5}, "added_as_percent_of_the_clean": {"r²SCAN": 30, "PBEsol": 31, "LAK": 30}, "agreement": "All 3 methods with a value have it raise the resistance, by 30% to 31%.", "in_r²SCAN": {"guest's_neighbours_within_1.25_times_its_shortest_bonds_A": {"Si": [2.44, 2.46, 2.51, 2.65, 2.92, 2.99], "Ti": [2.56, 2.58, 3.05]}, "widening_over_the_clean_boundary_A": 0.0, "grains'_slide_from_the_start_A": 0.07, "largest_change_in_a_distance_under_3.5_A_from_the_start_A": 0.04, "guest's_Bader_charge_e": -1.04}, "notes_on_the_results": {"doubts": ["In r²SCAN and PBEsol and LAK this cell or the clean one lacks the second, refined self-consistent run, so their difference is less sure."]}}, {"guests_per_nm2": 2.79, "guests'_spacing_along_their_rows_and_between_those_A": [4.8, 7.5], "doubts": ["Some of these results are doubtful; see the notes after them."], "results": {"r²SCAN": {"specific_resistance_fOhm_m2": 2.4, "conductance_per_fOhm_m2": 0.246, "perfect_crystal's_ballistic_conductance_per_fOhm_m2": 0.6, "percent_of_channels_reflected": 59.0, "program's_estimate_of_the_k_sum's_error_in_the_conductance_percent": 0.7}, "PBEsol": {"specific_resistance_fOhm_m2": 2.39, "conductance_per_fOhm_m2": 0.2464, "perfect_crystal's_ballistic_conductance_per_fOhm_m2": 0.6, "percent_of_channels_reflected": 58.9, "program's_estimate_of_the_k_sum's_error_in_the_conductance_percent": 0.7}, "LAK": {"specific_resistance_fOhm_m2": 2.38, "conductance_per_fOhm_m2": 0.2477, "perfect_crystal's_ballistic_conductance_per_fOhm_m2": 0.604, "percent_of_channels_reflected": 59.0, "program's_estimate_of_the_k_sum's_error_in_the_conductance_percent": 0.7}}, "clean_boundary's_specific_resistance_fOhm_m2": {"r²SCAN": 1.67, "PBEsol": 1.66, "LAK": 1.66}, "added_resistance_fOhm_m2": {"r²SCAN": 0.73, "PBEsol": 0.73, "LAK": 0.72}, "added_as_percent_of_the_clean": {"r²SCAN": 43, "PBEsol": 44, "LAK": 43}, "agreement": "All 3 methods with a value have it raise the resistance, by 43% to 44%.", "in_r²SCAN": {"guest's_neighbours_within_1.25_times_its_shortest_bonds_A": {"Si": [2.47, 2.5, 2.66, 2.67, 2.69, 3.01], "Ti": [2.53, 2.62, 2.89]}, "widening_over_the_clean_boundary_A": -0.06, "grains'_slide_from_the_start_A": 0.2, "largest_change_in_a_distance_under_3.5_A_from_the_start_A": 0.38, "guest's_Bader_charge_e": -0.96}, "notes_on_the_results": {"doubts": ["In r²SCAN and PBEsol and LAK this cell or the clean one lacks the second, refined self-consistent run, so their difference is less sure."]}}], "the_boundary": {"about": "In r²SCAN, for the clean boundary in the periodic bicrystal. A bond joins unlike atoms within 3.47 Å. An atom is disturbed if its neighbours lie, as a root mean square, over a tenth of the shortest bond from their places in either grain.", "lattice_constants_A": [4.779, 8.228, 8.521], "energy_J_m2": 1.369, "excess_volume_A3_per_A2": 0.21, "repeat's_area_A2": 35.8, "the_boundary's_plane_is": "no mirror or glide plane", "disturbed_atoms_per_nm2": 33.5, "net_bonds_missing_per_nm2": 5.6, "shortest_distances_A": {"bicrystal": {"Si–Si": 2.27, "Si–Ti": 2.44, "Ti–Ti": 3.12}, "bulk": {"Si–Si": 2.52, "Si–Ti": 2.55, "Ti–Ti": 3.19}}}, "structure_at_2.79_guests_per_nm2": {"guest's_place_among_the_atoms_between_counted_from_0": 25, "repeat_in_the_plane_A": [[4.7576, 0.0, 0.0], [-1.1574, 7.5218, 0.0]], "lower_crystal": {"fills_the_heights_below_A": 4.01, "vectors_A": [[-4.7576, 0.0, 0.0], [1.1574, -7.5218, 0.0], [-2.3574, 3.4055, 2.3408]], "atoms_A": [["Ti", 4.77, 3.468, 8.984], ["Ti", 5.949, 2.972, 6.058], ["Si", 8.284, 1.922, 2.752], ["Si", 5.971, 3.029, 3.513], ["Si", 8.35, 1.822, 5.268], ["Si", 3.548, 4.121, 6.848]]}, "atoms_between_A": [["Ti", 3.569, 4.18, 4.304], ["Si", 1.147, 0.71, 4.508], ["Si", 1.168, 5.332, 5.094], ["Si", 3.586, 1.82, 5.25], ["Si", 3.615, 6.434, 5.852], ["Ti", 1.191, 2.975, 6.051], ["Ti", 2.374, 0.061, 6.645], ["Si", 3.546, 4.13, 6.852], ["Si", -0.029, 1.197, 7.404], ["Si", 1.246, 5.226, 7.617], ["Si", 2.416, 2.298, 8.172], ["Ti", 3.605, 6.367, 8.406], ["Ti", 0.011, 3.477, 8.987], ["Si", 1.181, 7.501, 9.208], ["Si", 2.375, 4.641, 9.802], ["Si", -0.014, 1.097, 9.876], ["Si", 0.049, 5.711, 10.601], ["Ti", 2.376, 2.287, 10.697], ["Ti", 2.444, 6.787, 11.437], ["Si", 0.015, 3.412, 11.531], ["Si", 1.187, 0.384, 11.88], ["Si", 2.297, 4.363, 12.475], ["Si", 3.733, 1.528, 12.589], ["Ti", 1.192, 2.402, 13.718], ["Si", 1.243, 7.091, 13.772], ["P", 3.606, 5.879, 13.927], ["Si", 0.932, 4.767, 14.758], ["Si", 3.575, 1.498, 14.852], ["Si", 0.912, 0.357, 15.45], ["Ti", 3.407, 3.888, 15.48], ["Ti", 2.317, 6.636, 16.078], ["Si", 1.114, 2.632, 16.348], ["Si", -0.049, 5.505, 16.99], ["Si", 3.397, 1.474, 17.264], ["Si", 2.249, 4.421, 17.704], ["Ti", 1.065, 0.387, 17.929], ["Ti", -0.103, 3.288, 18.503], ["Si", 2.325, 6.729, 18.699], ["Si", 2.259, 2.146, 19.345], ["Si", -0.154, 5.641, 19.486], ["Si", -0.165, 1.032, 20.064], ["Ti", 2.256, 4.503, 20.256], ["Ti", 1.083, 7.403, 20.843], ["Si", -0.094, 3.346, 21.051], ["Si", 3.482, 6.251, 21.647], ["Si", 2.22, 2.235, 21.831], ["Si", 1.038, 5.146, 22.396], ["Ti", -0.139, 1.088, 22.6], ["Ti", 3.441, 4.0, 23.186], ["Si", 1.104, 7.462, 23.392], ["Si", 1.078, 2.851, 23.983], ["Si", 3.415, 6.356, 24.155]], "upper_crystal": {"fills_the_heights_above_A": 24.445, "vectors_A": [[4.7576, 0.0, 0.0], [-1.1574, 7.5218, 0.0], [2.3574, -3.4055, 2.3408]], "atoms_A": [["Ti", -1.319, 3.998, 23.187], ["Ti", -2.498, 4.494, 20.261], ["Si", -4.833, 5.544, 16.954], ["Si", -2.52, 4.437, 17.715], ["Si", -4.899, 5.644, 19.471], ["Si", -0.097, 3.345, 21.051]]}}, "run_times": ["r²SCAN relaxation between two leads, in our DFT code (88 atoms): 13 s on one H200.", "r²SCAN relaxation of a bicrystal and its third vector, in our DFT code, 2 runs (144 atoms): 188 to 223 s each on 32 vCPUs (AMD EPYC 9755, Intel Xeon).", "r²SCAN relaxation between two leads, in our DFT code, 2 runs (88 to 176 atoms): 134 to 173 s each on 32 vCPUs (AMD EPYC, AMD EPYC 9755).", "r²SCAN transmission in our DFT code, 3 runs (128 to 256 atoms): 881 to 3,861 s each on 32 vCPUs (AMD EPYC, AMD EPYC 9755).", "PBEsol transmission in our DFT code, 3 runs (128 to 256 atoms): 912 to 8,203 s each on 32 vCPUs (AMD EPYC 9755, Intel Xeon).", "LAK transmission in our DFT code, 3 runs (128 to 256 atoms): 2,607 to 5,219 s each on 32 vCPUs (AMD EPYC, Intel Xeon).", "r²SCAN relaxation of a bicrystal and its third vector, in our DFT code, 2 runs (72 atoms): 75 to 162 s each on 16 vCPUs (Intel Xeon 6975P-C)."]}